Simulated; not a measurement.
{"formula": "C12H9Br2NO2S", "space_group": "P-1", "property": "band gap", "method": {"name": "HSE06, without phonons or spin–orbit coupling, but for the values that name the coupling", "program": "dft", "known_error": "In our tests on crystals of molecules or rare-gas atoms, HSE06's gap was 2 to 4.6 eV narrower than our G₀W₀'s and 3.8 narrower than one measured band gap, though 0.3 above one edge of absorption."}, "structure": {"cell": {"a": 7.776, "b": 8.35, "c": 10.303, "alpha": 78.63, "beta": 84.92, "gamma": 72.6}, "sites": [["C", "2i", 0.0389, 0.3763, 0.1688], ["C", "2i", 0.0826, 0.7714, 0.0122], ["C", "2i", 0.0998, 0.1798, 0.0132], ["C", "2i", 0.1432, 0.5766, 0.8576], ["C", "2i", 0.1584, 0.2556, 0.1028], ["C", "2i", 0.2034, 0.6494, 0.9483], ["C", "2i", 0.189, 0.9211, 0.6061], ["C", "2i", 0.2135, 0.0785, 0.5522], ["C", "2i", 0.249, 0.7923, 0.5314], ["C", "2i", 0.2966, 0.1105, 0.4297], ["C", "2i", 0.3283, 0.8225, 0.4064], ["C", "2i", 0.3542, 0.9819, 0.353], ["H", "2i", 0.0899, 0.4349, 0.2359], ["H", "2i", 0.1306, 0.8252, 0.0842], ["H", "2i", 0.1253, 0.898, 0.7028], ["H", "2i", 0.1963, 0.0878, 0.962], ["H", "2i", 0.2385, 0.4805, 0.8094], ["H", "2i", 0.232, 0.6674, 0.5697], ["H", "2i", 0.3203, 0.2328, 0.3941], ["H", "2i", 0.3448, 0.6102, 0.9704], ["H", "2i", 0.5313, 0.0864, 0.825], ["O", "2i", 0.4228, 0.3206, 0.1985], ["O", "2i", 0.4896, 0.1699, 0.0075], ["N", "2i", 0.439, 0.0103, 0.2279], ["S", "2i", 0.3905, 0.1995, 0.1294], ["Br", "2i", 0.1304, 0.2596, 0.6493], ["Br", "2i", 0.3985, 0.6414, 0.3093]], "relaxed_in": "r²SCAN+rVV10", "starting_structure": "a measured one from the Crystallography Open Database"}, "values": {"band_gap_eV": 4.22, "gap_type": "direct", "valence_top_at": "Γ", "conduction_bottom_at": "Γ", "least_direct_gap_eV": 4.22, "band_gap_with_spin_orbit_eV": 4.21}, "ground_state": {"method": "r²SCAN+rVV10", "program": "dft", "energy_above_hull_meV_per_atom": 306, "band_gap_eV": 3.45, "magnetic_order": "none"}, "notes_on_the_results": {"notes": ["The gap with spin–orbit coupling is HSE06's, less the 0.01 eV that the coupling takes from the gap in r²SCAN on this structure.", "The remaining notes are on the crystal's structure and ground state.", "Its volume ends 7% smaller than in the measured structure from which it began. The calculation leaves out thermal and zero-point expansion."]}, "run_times": {"this_property": ["HSE06 single point with band energies (54 atoms, 12 k-points, bands at 6 k-points): 29 s on 32 vCPUs (Intel Xeon).", "r²SCAN single point, 2 runs (54 atoms): 10 s (18 k-points) and 43 s (75 k-points) on 16 vCPUs (Intel Xeon).", "r²SCAN single point with band energies, 2 runs (54 atoms, 18 k-points): 13 s (bands at 7 k-points) and 74 s (bands at 94 k-points) on 16 vCPUs (Intel Xeon).", "r²SCAN+SOC single point with band energies (54 atoms, 18 k-points, with a search for the band edges over many further k-points): 49 s on 16 vCPUs (Intel Xeon).", "Together these used 66 vCPU-minutes.", "Of these, the runs added for a study of the band edges with spin–orbit coupling (methods run: r²SCAN, r²SCAN+SOC) used 50 vCPU-minutes.", "A calculation may also rest on runs that weren't added for it."]}}